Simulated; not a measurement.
{"formula": "Fe2CoRh", "space_group": "P4/mmm", "property": "relaxed structure and formation energy", "method": {"name": "r²SCAN", "program": "dft", "known_error": "On magnetic metals in our tests, it missed measured formation enthalpies by 0.08 eV per atom and volumes by 2% on average. Its competing phases and elements may have used any of our builds. Put on one zero, their energies agreed within 0.13 meV per atom in nine of ten, but about one magnetic run in fifty ended in another state."}, "notes": ["A learned potential took the relaxation's first steps, and DFT finished it. No distortion of lower symmetry was looked for, except any that an order of spins or orbitals brings, so the crystal may be unstable against one.", "The hull is built from a list of measured and predicted phases of these elements, in the same method. Most of those were relaxed by a learned potential and then loosely by DFT, which in a few left the potential's cell as it was.", "In our tests the cohesive energies of 22 transition metals missed by 0.4 eV per atom on average, and a compound carries its elements' errors in proportion.", "The states at the Fermi level are averaged over about 0.1 eV.", "The formation energy is relative to ferromagnetic bcc Fe, ferromagnetic fcc Co (lower in r²SCAN than its usual form) and fcc Rh.", "Our list of phases has no other structure of this formula, so none was compared.", "r²SCAN puts the magnetic metals Cr, Fe and Co too low in energy beside many of their compounds, so one that has been made can seem unstable, most of all where that element is among its competing phases. In our tests, the formation energies of CoSb, Co₂P, Zr₂Co, HfCo₂, FeGe, FeSi and Cr₃Si lay about 0.1 to 0.2 eV per atom above measured ones, but those of Pt's alloys with Cr or Fe (CrPt₃, FePt, FePt₃ and Fe₃Pt) lay about as far below.", "The calculation leaves out spin–orbit coupling, which is strong on Rh, and can change or remove the moments, and with them the order and any gap.", "r²SCAN can give a metal moments that are too large, or that the real one lacks, and can choose the wrong order."], "values": {"formation_energy_eV_per_atom": -0.191, "energy_above_hull_meV_per_atom": 36, "cohesive_energy_eV_per_atom": 5.07, "band_gap_eV": 0.0, "states_at_fermi_level_per_eV_per_atom": 0.63, "unenhanced_sommerfeld_coefficient_mJ_per_K2_per_mol_of_atoms": 1.49, "density_g_per_cm3": 9.05, "volume_Å3_per_atom": 12.54, "magnetic_order": "ferromagnetic", "kind_of_order_is_decided_in_this_method": true, "net_moment_μB_per_formula_unit": 9.24, "dimensions_of_bonding": 3, "is_polar": false, "nearest_neighbours_Å": {"Fe–Co": 2.54, "Fe–Rh": 2.54}, "neighbours": {"Fe": "4 Co at 2.54 Å, 4 Rh at 2.54 Å and 6 Fe (4 at 2.92 and 2 at 2.94 Å)", "Co": "8 Fe at 2.54 Å, 4 Rh at 2.92 Å and 2 Co at 2.94 Å", "Rh": "8 Fe at 2.54 Å, 4 Co at 2.92 Å and 2 Rh at 2.94 Å"}, "lowest_mixture_of_other_formulas": [{"formula": "FeCo", "space_group": "Pm-3m", "share_of_atoms": 0.5, "formation_energy_eV_per_atom": -0.219, "structure_is_from": "the Materials Project"}, {"formula": "FeRh", "space_group": "Pm-3m", "share_of_atoms": 0.5, "formation_energy_eV_per_atom": -0.235, "structure_is_from": "the Materials Project"}], "energy_above_that_mixture_meV_per_atom": 36}, "structure": {"cell": {"a": 4.134, "c": 2.937}, "sites": [["Fe", "2e", 0, 0.5, 0.5], ["Co", "1a", 0, 0, 0], ["Rh", "1c", 0.5, 0.5, 0]], "relaxed_in": "r²SCAN", "before_relaxation": {"source": "a calculated one from the Alexandria database", "space_group": "P4/mmm", "cell": {"a": 4.153, "c": 2.942}, "sites": [["Fe", "2e", 0, 0.5, 0.5], ["Co", "1a", 0, 0, 0], ["Rh", "1c", 0.5, 0.5, 0]]}}, "run_times": {"relaxation_and_ground_state": ["The learned potential PET-OMat, first guess at the structure, which DFT may not use (4 atoms): 7 s on 4 vCPUs (AMD EPYC).", "r²SCAN single point, 14 runs: from 6 s (4 atoms, 882 k-points, light settings) to 48 s (8 atoms, 448 k-points, spin-polarised, light settings) on 4 vCPUs (Intel Xeon), summing to 4.8 min.", "r²SCAN single point, 4 runs (spin-polarised): from 12 s (8 atoms, 8×8×8 k-mesh, light settings) to 49 s (16 atoms, 432 k-points) on 16 vCPUs (Intel Xeon), summing to 1.8 min.", "r²SCAN relaxation (4 atoms, 784 k-points, spin-polarised, 6 steps): 21 s on 4 vCPUs (Intel Xeon).", "r²SCAN relaxation, 6 runs (spin-polarised): from 11 s (4 atoms, 720 k-points, 4 steps) to 49 s (16 atoms, 240 k-points, 7 steps) on 16 vCPUs (Intel Xeon), summing to 3.1 min.", "r²SCAN single point with band energies (4 atoms, 4,096 k-points, bands at 375 k-points, spin-polarised): 26 s on 16 vCPUs (Intel Xeon).", "Together these used 1.8 vCPU-hours."]}}